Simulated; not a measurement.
{"formula": "CsAg2SnCl8", "space_group": "P-1", "property": "orbital make-up of the electronic states", "method": {"name": "r²SCAN+rVV10, with Löwdin's projections of the states", "program": "our DFT code", "known_error": "In our tests on 61 crystals, our DFT code and VASP agreed within 0.05 eV on a centre and 1 point on a share nine times in ten, but another choice of orbitals often changes a share by 10 to 60% of itself, and typically moves a centre by 0.1 eV, or by 0.3 for an early metal's d and 0.7 for a metal's p."}, "notes": ["Our DFT code projects the states on free atoms' orbitals, made orthogonal by Löwdin's method, and our own script averages over energy, so counts and shares are approximate.", "A shell's centre is the mean energy of the middle 80% of its filled states, over all its element's atoms, and its marks are the means around their 10% and 90% points. Its count includes its share of the bonds, so a formally empty shell has one too.", "Energies are from the valence-band top, and states are counted down to −12 eV, or −17 for Cs 5p, Sn 5s, Sn 5p and Cl 3p. A shell may have gaps between its marks, so its centre is a mean and needn't be a level. Weight in a distant band can pull a mark far out, and the centre too.", "The shares of the highest filled and the lowest empty state are means over any states that are degenerate with them. Those within 0.3 eV can differ, since a flatter band nearby can outweigh that state.", "The rest of the states lies in shells that aren't named, such as most elements' outer s, or in no orbital, as between the atoms. Most metals' empty p shells aren't projected on, so their neighbours' counts and shares take in part of that weight.", "The empty d shell of Cs isn't projected on, so the other atoms' shares take in part of that weight.", "These states are calculated without spin–orbit coupling, which would split Cs 5p and Sn 5p.", "The remaining notes are on the crystal's structure and ground state.", "r²SCAN+rVV10 can choose the wrong magnetic order, or give one to a crystal that really has none."], "caution": "The crystal's structure or ground state is in some doubt; see the notes after the results.", "values": {"filled_shells": {"Cs 5p": {"electrons_per_atom": 6.0, "centre_eV": -6.74, "lower_mark_eV": -6.8, "upper_mark_eV": -6.4}, "Ag 4d": {"electrons_per_atom": 9.7, "centre_eV": -2.58, "lower_mark_eV": -4.1, "upper_mark_eV": -0.9}, "Sn 5s": {"electrons_per_atom": 1.1, "centre_eV": -8.82, "lower_mark_eV": -15.7, "upper_mark_eV": -6.9}, "Sn 5p": {"electrons_per_atom": 1.8, "centre_eV": null, "lower_mark_eV": null, "upper_mark_eV": -3.6}, "Cl 3p": {"electrons_per_atom": 5.5, "centre_eV": -2.49, "lower_mark_eV": -4.5, "upper_mark_eV": -1.0}}, "shares_within_0.3_eV_of_the_valence_band_top_percent": {"Cl 3p": 60, "Ag 4d": 38, "the rest": 2}, "shares_within_0.3_eV_of_the_conduction_band_bottom_percent": {"Cl 3p": 62, "Ag 4d": 36, "the rest": 2}, "shares_of_the_highest_filled_state_percent": {"Cl 3p": 61, "Ag 4d": 36, "the rest": 2}, "shares_of_the_lowest_empty_state_percent": {"Cl 3p": 57, "Ag 4d": 40, "the rest": 3}}, "structure": {"cell": {"a": 6.46, "b": 6.614, "c": 7.974, "alpha": 82.83, "beta": 84.72, "gamma": 86.81}, "sites": [["Cs", "1a", 0, 0, 0], ["Ag", "2i", 0.4632, 0.5151, 0.2098], ["Sn", "1g", 0, 0.5, 0.5], ["Cl", "2i", 0.0797, 0.547, 0.7866], ["Cl", "2i", 0.1947, 0.796, 0.3815], ["Cl", "2i", 0.3238, 0.2871, 0.4717], ["Cl", "2i", 0.4836, 0.2206, 0.0314]], "relaxed_in": "r²SCAN+rVV10", "starting_structure": "a calculated one from the Alexandria database"}, "ground_state": {"method": "r²SCAN+rVV10", "program": "our DFT code", "energy_above_hull_meV_per_atom": 51, "magnetic_order": "antiferromagnetic"}, "notes_on_the_results": {"notes": ["Part of Sn 5p lies far down, among the s bands, which pull its lower mark down to −15.1 eV, and can pull its centre too, which comes out at −7.97 eV, so neither is given as a value.", "The highest energy at which Cs 5p holds most of the states is −6.58 eV, and the next band begins 1.75 eV above that.", "The remaining notes are on the crystal's structure and ground state.", "The crystal's relaxation moved far from the starting structure.", "In r²SCAN+rVV10, a gap as narrow as this crystal's is often half the real one, or less."]}, "run_times": {"this_property": ["Our DFT code, r²SCAN+rVV10 single point with density of states (24 atoms, 4×4×4 k-mesh, 7×7×7 k-mesh for the density of states, spin-polarised): 14 min on 16 vCPUs (Intel Xeon)."]}}